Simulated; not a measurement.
{"property": "core-level binding energies and their shifts (XPS)", "surface": "hydroxylated monoclinic HfO₂(-111), with 2.3 terminal OH and 2.3 bridging OH per nm²", "species": "What this step leaves on the surface.", "step": "First ligand exchange, on hydroxylated monoclinic HfO₂(-111), with 2.3 terminal OH and 2.3 bridging OH per nm²: HfBr₄ binds at O–H and loses Br as HBr", "equation": "O–H* + HfBr₄ → O–HfBr₃* + HBr", "notation": "A star marks what is bound to the surface.", "molecules": ["HfBr₄, hafnium tetrabromide", "HBr, hydrogen bromide"], "structure_from": "r²SCAN+rVV10 in our DFT code relaxed it, after a search with a learned potential. In that functional the step's energy is -1.89 eV, where a negative one is downhill. That doesn't show that the step occurs, and the product may have lower forms.", "series": ["Core levels after a step on several surfaces: HfBr₄ binds at X–H and loses Br as HBr, changing the surface", "Core levels after a step on hydroxylated monoclinic HfO₂(-111), with 2.3 terminal OH and 2.3 bridging OH per nm²: MBr₄ binds at O–H and loses Br as HBr, changing the central atom M", "Core levels after a step on hydroxylated monoclinic HfO₂(-111), with 2.3 terminal OH and 2.3 bridging OH per nm²: HfL₄ binds at O–H and loses L as HL, changing the ligand L", "Core levels after a step on hydroxylated monoclinic HfO₂(-111), with 2.3 terminal OH and 2.3 bridging OH per nm²: HfBr₄ loses one Br after another, the first as it arrives from the gas, changing the number of ligands already lost"], "slab": "The slab was cut from the bulk crystal, with 3 trilayers, of which the lowest is held. Water was split on it, at places that were sought with the learned potential PET-MAD and ranked in r²SCAN+rVV10. Its back has the same ending, which is held too. Here its cell has 78 O, 37 Hf, 11 H and 3 Br in all, on 1.31 nm², which makes 0.76 of the added species per nm². A terminal OH can lean over to bridge two Hf at almost no change of energy, so an adsorbate can move it. On the like face of ZrO₂ every OH is bridging.", "definition": "A binding energy is the energy that takes one electron out of that atom's core shell, with the other electrons relaxed and the nuclei held, as in the main line of an X-ray photoelectron spectrum (XPS). It counts from the clean face's vacuum level, with the substrate's own lines held where they are on the clean face, as spectra are aligned in practice. A measured spectrum counts from the sample's Fermi level, and so lies several eV lower, so it's the distances between the lines here, the substrate's included, that compare with one. A shift is this line less the other, so that a positive one is a higher binding energy. Its initial-state part is the change in the depth of the shell's Kohn–Sham level without a hole, and its final-state part is the rest, which is negative where the hole is better screened. Satellites, multiplets and vibrations are left out.", "method": "Plane-wave PAW DFT in VASP 6.6.1, in r²SCAN, HSE06 and PBEsol, all on that one structure, with a cutoff of 450 eV, real-space projectors, Gaussian smearing of 0.05 eV, the Γ point, and the Coulomb kernel cut off across the vacuum. The PAW files are O, Hf_sv_GW, H and Br_GW. Each energy is the difference of two self-consistent total energies, with and without the hole (ΔSCF). The hole is spherical and has no spin, and the rest of the core is frozen. The runs have no spin. The electron leaves the slab. Our own classical correction turns the thin slab, with a hole in every cell, into a thick solid with one hole. It treats the hole as a charge in a layered dielectric (after Komsa and Pasquarello, Phys. Rev. Lett. 110, 095505, 2013), whose permittivity is the slab's own answer to a field in r²SCAN. With a hole the bands' fillings are held, with few or no empty bands, so VASP's warnings of too few bands and of their order are expected. The energy is minimised until a step gains under 3 meV, or for at most 16 steps (twice, if those still gain over 30), in PBEsol from the ground state's orbitals, and then in each other functional from the last one's. That aims at the state which grows out of the ground state, though where the hole pulls an empty level down, electrons can drift into it. Charges are Bader's, from critic2, and count the hole's own. They're only a rough guide to a shift, since a hole makes its atom's basin swell, and the border between two atoms of one element moves easily. So a species' gain of Bader electrons overstates what the hole draws from the slab, most of all where its atom is bonded to the surface. A bond here is a distance within about 0.4 Å of the sum of two covalent radii.", "scale": "The calculation gives only differences, so each functional is made to match one measured line of each element, which no shift depends on: Hf 4f7/2 at 14.2 eV from the Fermi level in hafnium (as given by the X-Ray Data Booklet), with HSE06 made to match r²SCAN on HfCl4 gas instead; Br 3d5/2 at 77.36 eV in HBr gas (as given by Beach, 1985); O 1s at 539.9 eV in H2O gas (as given by Ozaki et al., 2016). ", "known_errors": "Our lab check was on OH, water and small molecules on oxides, half of them on TiO₂. r²SCAN missed 14 measured shifts between two lines of one element in one sample by 0.30 eV on average, or 11% of their mean size (HSE06 by 0.31 eV and PBEsol by 0.29 eV), and by 1.1 at most, and had the right sign in 14 of the 14 of 0.2 eV or more. It missed 4 distances between lines of unlike elements by 0.34 eV on average, or 0.16% (HSE06 by 0.26 eV and PBEsol by 0.53 eV), and by 0.5 at most. That met our own marks. It had no case like this one, with such a species on this sort of substrate, so these values' errors may be larger. A transition metal's own line in a compound is less sure: r²SCAN missed 6 measured shifts of Ti, Cr, Fe and Co between gases by 0.45 eV on average, or 18% (HSE06 by 0.30 eV). The scale of Hf is set in a metallic crystal, and carries over to other materials less well. On such scales r²SCAN's binding energies of gases were off from measurements by -0.1 to +0.1 eV for Sn, -1.2 to -0.3 eV for Ti, -1.1 to -0.3 eV for Cr, +0.3 to +0.4 eV for Fe and +0.2 to +0.9 eV for Co (at most 0.3%), and no other element was tested. A distance between such a line and another element's has that error too, and shifts between like compounds should be surer. On the molecules by which we chose the PAW files, r²SCAN's shifts differed on average from those of all-electron PySCF, whose whole core relaxes, by 0.04 eV for Hf (2%; 3 molecules; 0.25 eV in the final-state part alone), 0.08 eV for Br (3%; 4 molecules; 0.01 eV in the final-state part alone) and 0.03 eV for O (2%; 8 molecules; 0.05 eV in the final-state part alone). In tests on a few insulators and semiconductors, a line moved by 0.03 eV on average and 0.16 at most with the holes twice as far apart, at the same coverage (21 holes, in PBEsol); by 0.03 eV on average and 0.10 at most with a thicker slab (9 holes, in PBEsol); by 0.01 eV on average and 0.08 at most with a finer k-mesh (15 holes, in PBEsol); by 0.03 eV on average and 0.13 at most with a cutoff of 600 eV and exact projectors (9 holes, in r²SCAN). Between our thin slabs of one compound, the distance of the substrate's own lines from each other varies by up to about 0.4 eV (0.7 in SrTiO₃). No shift of a surface species from a free molecule was checked against measurements, and such a one also has the error of the face's vacuum level. The lines are for this coverage, and include the field of the species in the other cells. In three PBEsol tests outside metals, a quarter of the coverage moved a line by 0.14 to 0.37 eV, or 14 to 27% of the species' change to the vacuum level. A line also depends on its structure: bonds 0.02 Å shorter moved one molecule's Hf 4f by 0.22 eV.", "doubts_on_the_structure": ["Each line's atom is described by its bonds in the structure that was used."], "substrate": {"about": "Its own lines are of a hole on one atom near the clean slab's middle, which is only 5 Å under its outermost atoms, moved by their initial-state shifts to the mean of that element's atoms there.", "binding_energy_eV": {"Hf 4f7/2": {"r²SCAN": 21.33, "HSE06": 21.31, "PBEsol": 20.97}, "O 1s": {"r²SCAN": 535.2, "HSE06": 535.2, "PBEsol": 535.35}}, "standard_deviation_of_those_atoms'_levels_in_r²SCAN_eV": {"Hf": 0.05, "O": 0.21}, "electronic_permittivity_in_the_slab's_middle_in_r²SCAN": 4.5, "change_of_the_vacuum_level_from_the_clean_face's_in_r²SCAN_eV": 0.77}, "lines": [{"line": "Hf 4f7/2", "atom": "Hf1", "which_is": "Hf in Br3Hf, bonded to 3 Br, and to 3 O of the surface", "atoms_like_it_with_itself": 1, "bond_lengths_ang": {"Br": [2.51, 2.66, 2.75], "surface O": [1.99, 2.05, 2.21]}, "height_over_the_clean_face's_outermost_heavy_atom_ang": 0.6, "binding_energy_eV": {"r²SCAN": 21.84, "HSE06": 21.86, "PBEsol": 21.43}, "shifts": [{"from": "the substrate's own line", "eV": {"r²SCAN": 0.52, "HSE06": 0.55, "PBEsol": 0.46}, "initial-state_part_in_r²SCAN_eV": 0.56, "final-state_part_in_r²SCAN_eV": -0.04}, {"from": "free HfBr4's Hf bonded to 4 Br", "eV": {"r²SCAN": -2.04, "HSE06": -2.02, "PBEsol": -2.06}, "initial-state_part_in_r²SCAN_eV": -1.11, "final-state_part_in_r²SCAN_eV": -0.93}], "in_r²SCAN": {"bader_charge_without_and_with_the_hole_e": [2.43, 2.44], "species'_gain_of_bader_electrons_with_the_hole": 0.46, "correction_for_the_hole's_images_already_included_eV": 2.64}}, {"line": "Br 3d5/2", "atom": "Br2", "which_is": "Br in Br3Hf, bonded to Hf, and to Hf of the surface", "atoms_like_it_with_itself": 1, "bond_lengths_ang": {"Hf": [2.75], "surface Hf": [2.88]}, "height_over_the_clean_face's_outermost_heavy_atom_ang": 1.1, "binding_energy_eV": {"r²SCAN": 73.72, "HSE06": 73.75, "PBEsol": 73.75}, "shifts": [{"from": "free HfBr4's Br bonded to Hf", "eV": {"r²SCAN": -2.46, "HSE06": -2.45, "PBEsol": -2.43}, "initial-state_part_in_r²SCAN_eV": -1.35, "final-state_part_in_r²SCAN_eV": -1.11}], "in_r²SCAN": {"bader_charge_without_and_with_the_hole_e": [-0.66, 0.06], "species'_gain_of_bader_electrons_with_the_hole": 0.22, "correction_for_the_hole's_images_already_included_eV": 2.64}}, {"line": "Br 3d5/2", "atom": "Br3", "which_is": "Br in Br3Hf, bonded to Hf, and to Hf of the surface", "atoms_like_it_with_itself": 1, "bond_lengths_ang": {"Hf": [2.66], "surface Hf": [2.87]}, "height_over_the_clean_face's_outermost_heavy_atom_ang": 1.1, "binding_energy_eV": {"r²SCAN": 74.09, "HSE06": 74.13, "PBEsol": 74.11}, "shifts": [{"from": "free HfBr4's Br bonded to Hf", "eV": {"r²SCAN": -2.09, "HSE06": -2.08, "PBEsol": -2.08}, "initial-state_part_in_r²SCAN_eV": -0.95, "final-state_part_in_r²SCAN_eV": -1.14}], "in_r²SCAN": {"bader_charge_without_and_with_the_hole_e": [-0.63, 0.07], "species'_gain_of_bader_electrons_with_the_hole": 0.23, "correction_for_the_hole's_images_already_included_eV": 2.66}}, {"line": "Br 3d5/2", "atom": "Br4", "which_is": "Br in Br3Hf, bonded to Hf", "atoms_like_it_with_itself": 1, "bond_lengths_ang": {"Hf": [2.51]}, "height_over_the_clean_face's_outermost_heavy_atom_ang": 2.7, "binding_energy_eV": {"r²SCAN": 73.98, "HSE06": 74.01, "PBEsol": 74.0}, "shifts": [{"from": "free HfBr4's Br bonded to Hf", "eV": {"r²SCAN": -2.2, "HSE06": -2.19, "PBEsol": -2.18}, "initial-state_part_in_r²SCAN_eV": -1.3, "final-state_part_in_r²SCAN_eV": -0.9}], "in_r²SCAN": {"bader_charge_without_and_with_the_hole_e": [-0.61, 0.12], "species'_gain_of_bader_electrons_with_the_hole": 0.22, "correction_for_the_hole's_images_already_included_eV": 2.86}}, {"line": "O 1s", "atom": "O5", "which_is": "surface O bonded to H and Hf, and to Hf of the species", "atoms_like_it_with_itself": 1, "bond_lengths_ang": {"H": [0.96], "Hf": [2.15], "species Hf": [2.05]}, "height_over_the_clean_face's_outermost_heavy_atom_ang": 0.1, "binding_energy_eV": {"r²SCAN": 537.15, "HSE06": 537.16, "PBEsol": 537.13}, "shifts": [{"from": "the substrate's own line", "eV": {"r²SCAN": 1.95, "HSE06": 1.97, "PBEsol": 1.79}, "initial-state_part_in_r²SCAN_eV": 1.01, "final-state_part_in_r²SCAN_eV": 0.94}], "in_r²SCAN": {"bader_charge_without_and_with_the_hole_e": [-1.36, -0.86], "correction_for_the_hole's_images_already_included_eV": 2.54}}, {"line": "Hf 4f7/2", "atom": "Hf6", "which_is": "surface Hf bonded to 6 O, and to Br of the species", "atoms_like_it_with_itself": 2, "bond_lengths_ang": {"O": [1.99, 2.07, 2.09, 2.17, 2.24, 2.26], "species Br": [2.87]}, "height_over_the_clean_face's_outermost_heavy_atom_ang": -1.7, "binding_energy_eV": {"r²SCAN": 21.43, "HSE06": 21.42, "PBEsol": 21.05}, "shifts": [{"from": "the substrate's own line", "eV": {"r²SCAN": 0.1, "HSE06": 0.11, "PBEsol": 0.08}, "initial-state_part_in_r²SCAN_eV": 0.13, "final-state_part_in_r²SCAN_eV": -0.03}], "in_r²SCAN": {"bader_charge_without_and_with_the_hole_e": [2.59, 2.7], "correction_for_the_hole's_images_already_included_eV": 2.4}}, {"line": "O 1s", "atom": "O7", "which_is": "surface O bonded to 3 Hf, and to Hf of the species", "atoms_like_it_with_itself": 1, "bond_lengths_ang": {"Hf": [2.15, 2.24, 2.26], "species Hf": [2.21]}, "height_over_the_clean_face's_outermost_heavy_atom_ang": -1.4, "binding_energy_eV": {"r²SCAN": 535.15, "HSE06": 535.17, "PBEsol": 535.29}, "shifts": [{"from": "the substrate's own line", "eV": {"r²SCAN": -0.06, "HSE06": -0.03, "PBEsol": -0.06}, "initial-state_part_in_r²SCAN_eV": -0.05, "final-state_part_in_r²SCAN_eV": -0.01}], "in_r²SCAN": {"bader_charge_without_and_with_the_hole_e": [-1.33, -0.82], "correction_for_the_hole's_images_already_included_eV": 2.45}}, {"line": "O 1s", "atom": "O8", "which_is": "surface O bonded to 2 Hf, and to Hf of the species", "atoms_like_it_with_itself": 1, "bond_lengths_ang": {"Hf": [2.11, 2.26], "species Hf": [1.99]}, "height_over_the_clean_face's_outermost_heavy_atom_ang": -0.6, "binding_energy_eV": {"r²SCAN": 535.07, "HSE06": 535.07, "PBEsol": 535.2}, "shifts": [{"from": "the substrate's own line", "eV": {"r²SCAN": -0.14, "HSE06": -0.13, "PBEsol": -0.15}, "initial-state_part_in_r²SCAN_eV": -0.13, "final-state_part_in_r²SCAN_eV": -0.01}], "in_r²SCAN": {"bader_charge_without_and_with_the_hole_e": [-1.27, -0.78], "correction_for_the_hole's_images_already_included_eV": 2.5}}], "agreement_of_the_functionals": {"shifts_whose_sign_they_agree_on": 7, "shifts_whose_sign_they_disagree_on": 0, "other_shifts_within_0.1_eV_of_zero_in_one_or_more": 2, "their_mean_span": "0.05 eV, or 4% of the shifts' mean size"}, "clean_face's_top_atoms'_binding_energies_in_r²SCAN_eV": ["O bonded to H and Hf, 0.0 Å deep: 535.96", "Hf bonded to 7 O, 1.9 Å deep: 21.28", "Hf bonded to 7 O, 2.2 Å deep: 21.59", "O bonded to H and 2 Hf, 0.6 Å deep: 536.22", "O bonded to 3 Hf, 1.3 Å deep: 534.75", "O bonded to 3 Hf, 1.2 Å deep: 535.15", "Hf bonded to 6 O, 1.9 Å deep: 21.52", "O bonded to 4 Hf, 2.8 Å deep: 535.51", "O bonded to 3 Hf, 2.0 Å deep: 534.75", "O bonded to 3 Hf, 1.7 Å deep: 535.11", "O bonded to 3 Hf, 3.2 Å deep: 535.19"], "structure": {"about": "In Å, with z along the outward normal. The atoms with lines are numbered, and the rest of the species and the slab's nearest atoms follow.", "cell_ang": [[11.87, 0.0, 0.0], [-4.945, 11.033, 0.0], [0.0, 0.0, 24.0]], "atoms": ["Hf1 0.00 0.00 0.00", "Br2 -1.13 2.46 0.45", "Br3 -2.47 -0.85 0.51", "Br4 1.23 -0.81 2.03", "O5 1.64 1.12 -0.51", "Hf6 -1.83 -0.93 -2.29", "O7 -0.36 0.74 -2.05", "O8 0.03 -1.58 -1.20", "H 2.50 1.00 -0.10", "O -0.70 -1.66 -3.76", "O -2.67 -2.80 -2.05", "O -3.57 -0.85 -3.45", "Hf 0.99 -2.60 -2.78", "Hf 1.62 1.33 -2.65", "O -2.80 0.99 -1.98", "Hf -1.57 2.62 -2.39", "O 3.63 0.94 -2.03", "O 0.47 3.12 -2.50", "H -4.29 -2.95 -0.03", "O -0.23 -4.21 -2.37", "O 1.97 -0.64 -3.25", "O -1.51 2.26 -4.41", "O 2.82 -2.65 -1.77", "H -3.59 4.28 -0.05", "O 1.16 1.30 -4.80", "Hf -4.77 -2.42 -2.57", "O -2.00 4.63 -1.97", "Hf -4.62 1.03 -2.88", "O -1.85 -0.24 -5.76", "O -5.02 -3.01 -0.65"]}, "run_times": ["the ground state of a slab in VASP, in PBEsol and then r²SCAN and then HSE06, with its answer to a field (129 atoms): 4,854 s on 16 vCPUs (AMD EPYC).", "a core hole of a slab in VASP, in PBEsol and then r²SCAN and then HSE06, 8 runs (129 atoms): 1,887 to 3,824 s each on 16 vCPUs (AMD EPYC, Intel Xeon)."]}